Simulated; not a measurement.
{"formula": "CaRhRuO6", "space_group": "P-31c", "property": "refractive index and optical absorption", "method": {"name": "r²SCAN by independent particles, moved to HSE06's gap, without excitons, local fields, phonons or spin–orbit coupling", "program": "dft", "known_error": "We have no test on magnets, and in our tests on 54 other crystals with direct gaps over 1.2 eV, it missed the refractive index measured below the gap by 3% on average."}, "notes": ["The onsets share the error of HSE06's gap. In our one test on a magnet of a 4d or 5d metal HSE06's gap was about 2 eV wider than the measured one, and in 44 magnetic insulators of 3d metals it missed by 0.7 eV on average.", "The remaining notes are on the crystal's structure and ground state.", "The ground state leaves out spin–orbit coupling, which is strong on Rh and Ru, and can change or remove the moments, and with them the order and any gap.", "r²SCAN can choose the wrong magnetic order, or give one to a crystal that really has none."], "caution": "Some of these results are doubtful; see the notes after them.", "structure": {"cell": {"a": 5.18, "c": 9.759}, "sites": [["Ca", "2b", 0, 0, 0], ["Rh", "2c", "1/3", "2/3", 0.25], ["Ru", "2d", "2/3", "1/3", 0.25], ["O", "12i", 0.0046, 0.3782, 0.6425]], "relaxed_in": "r²SCAN", "starting_structure": "a calculated one from the Alexandria database"}, "values": {"refractive_index_at_long_wavelengths": 3.31, "electronic_permittivity": 10.9, "refractive_index_at_589_nm": 2.36, "refractive_index_at_589_nm_by_polarisation": {"across c": 1.83, "along c": 3.74}, "birefringence_at_long_wavelengths": 1.046, "birefringence_at_589_nm": 1.902, "abbe_number": null, "onset_of_direct_absorption_at_1_per_μm_eV": 1.28, "onset_above_band_gap_eV": 0.11, "onset_of_direct_absorption_at_10_per_μm_eV": 1.37, "direct_absorption_at_589_nm_per_μm": 47, "efficiency_of_an_ideal_solar_cell_0.5_μm_thick_by_direct_absorption_percent": 29.2}, "ground_state": {"method": "r²SCAN", "program": "dft", "energy_above_hull_meV_per_atom": 55, "magnetic_order": "antiferromagnetic", "kind_of_order_is_decided_in_this_method": false}, "notes_on_the_results": {"notes": ["Every transition is moved up by 1.10 eV, which makes the least direct gap 1.28 eV, as in HSE06. The band gap in HSE06 is 1.17 eV, and without phonons nothing is absorbed between the two.", "The transition across r²SCAN's least direct gap, at A, is weak: its Kane energy 2|p|²/m is 0.02 eV, as a mean over polarisations (0.03 across c and 0.00 along c). That is summed over the 2 transitions within about 0.03 eV of the lowest. No transition at that point up to 3.0 eV higher has a mean Kane energy of 1 eV. But absorption is strong just above that gap, so the transition across the least direct gap doesn't describe the edge.", "Some polarisation reaches 1 per μm at 1.28 eV, and at 1.38 eV all of them do, a spread of 0.10 eV. By axis, it is first reached at 1.28 eV across c and 1.38 eV along c.", "Up to 8 eV, the mean ε₂, smoothed, has 5 peaks, of which the lowest in energy and the most prominent are 19 at 1.9 eV, 7.7 at 2.9 eV, 5.3 at 4.4 eV and 6.5 at 6.5 eV.", "Light of 589 nm lies above the direct gap, so the index there is the real part of a complex one, which we haven't tested and which can change fast with the wavelength. The mean index doesn't rise from 656 nm to 486, where it is 3.95 and 2.42, so it has no Abbe number.", "Sunlight (AM1.5G) offers 41.3 mA/cm² above the band gap of 1.17 eV, of which a film 500 nm thick on a mirror, with no reflection at its front, absorbs 36.2 by direct transitions. With only the radiative loss of a perfect absorber with that gap, a film's efficiency would be 29.2%. That is as uncertain as the absorption near the edge.", "The shift exceeds the gap that it corrects, so the strength of the absorption near the edge is uncertain. Where that absorption is strong, the index is uncertain too, even at long wavelengths. In a magnet one shift for all transitions is crude, and those within an ion's own shell, which colour many such crystals, are missing.", "HSE06 can hold up moments and open a false gap in a compound of a 4d or 5d metal that is really a metal, as many ruthenates and molybdates are.", "The remaining notes are on the crystal's structure and ground state.", "The magnetic order is undecided, since the lowest states are too close to rank with confidence.", "Without a U, the gap in r²SCAN of a compound with moments on an open d shell can be several times too narrow."]}, "run_times": {"this_property": ["HSE06 single point with band energies (18 atoms, 48 k-points, bands at 7 k-points, spin-polarised): 3.9 min on 16 vCPUs (Intel Xeon).", "r²SCAN single point with independent-particle optics, 2 runs (18 atoms, 500 k-points, spin-polarised): 64 s (1 k-point for the optics, 51 empty bands) and 18 min (81 empty bands) on 16 vCPUs (AMD EPYC).", "Together these used 6.1 vCPU-hours."]}}